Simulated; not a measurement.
{"formula": "GdBiO4", "space_group": "C2/c", "property": "Mössbauer parameters", "of": {"nucleus": "155Gd"}, "method": {"name": "r²SCAN", "program": "dft", "known_error": "In our tests its isomer shifts missed 17 measured ones by 0.02 mm/s on average, of a range of 0.7."}, "notes": ["The parameters are for atoms at rest. Velocities are for the γ ray of 86.5 keV. The coupling is eQVzz, for the ground level's tabulated quadrupole moment Q of +1270 mb (Stone, IAEA, INDC(NDS)-0833, 2021).", "The isomer shift is against a source in SmPd₃, from the density at the nucleus by a straight line that is fitted to the measured shifts of 17 sites. Thirteen of those sites are in closely related silicides, and none is in an oxide. In our tests on three metals, Vzz was 0.4 to 1.6 times the measured one.", "Spin–orbit coupling is left out, which can move the gradients at and beside Gd and Bi. In our tests it moved some heavy elements' by next to nothing, and Bi's in Bi₂Se₃ by over half.", "The gradients are those of the magnetic state, whose order, uneven filling of the orbitals or slight distortion can give a site a gradient or an asymmetry that the structure's symmetry forbids.", "The remaining notes are on the crystal's structure and ground state.", "The gap in r²SCAN is typically 20 to 30% too narrow, by our tests.", "r²SCAN can choose the wrong magnetic order, or give one to a crystal that really has none."], "structure": {"cell": {"a": 7.266, "b": 11.217, "c": 5.268, "beta": 130.63}, "sites": [["Gd", "4e", 0, 0.1359, 0.25], ["Bi", "4e", 0, 0.6015, 0.25], ["O", "8f", 0.1711, 0.2831, 0.6674], ["O", "8f", 0.2429, 0.4719, 0.2311]], "relaxed_in": "r²SCAN", "starting_structure": "a guess, made by putting other elements into another crystal's structure, and relaxing or resizing it with learned potentials"}, "values": {"sites": {"Gd": {"isomer_shift_mm_per_s": 0.53, "quadrupole_coupling_mm_per_s": -4.05, "Vzz_1e21_V_per_m2": -9.19, "asymmetry": 0.17, "Vzz_axis": "at 40° to its shortest bond (to O)"}}}, "ground_state": {"method": "r²SCAN", "program": "dft", "energy_above_hull_meV_per_atom": 6, "magnetic_order": "antiferromagnetic"}, "notes_on_the_results": {"notes": ["No hyperfine field is given, since in our tests at Eu and Gd its contact part was 3 to 8 times the whole measured field.", "The remaining notes are on the crystal's structure and ground state.", "The crystal lies 6 meV per atom above another structure of this formula, one built by analogy with a form of PrBiO₄, in space group P2_1/c."]}, "run_times": {"this_property": ["r²SCAN single point with electric field gradients (12 atoms, 224 k-points, spin-polarised): 54 s on 16 vCPUs (AMD EPYC)."]}}